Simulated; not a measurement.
{"step": "CH2C(O)CHCHC(CC)CC* → CH2C(O)CHCC(CC)CC* + H*", "face": "Ru(10-11)", "about": "Part of a network of reactions for the thermal atomic layer deposition of Ru on itself. The slab was cut from the crystal at rev-vdW-DF2's lattice (a = 2.711, c = 4.276 Å), and is 6.5 Å thick, with its lowest 50% of atoms held. In rev-vdW-DF2 its surface energy is 10% above that of the lowest face that was tried, (0001). In rev-vdW-DF2's tests of this slab with Cl, CO and an adatom, a finer k-mesh than the energies' moved an energy of adsorption by up to 0.02 eV (1.0%), a wider cell (where the site was the same) by 0.008 eV (0.4%), and more held layers by 0.09 eV (4.8%), where the percentages are of those energies' mean size.", "method": "Plane-wave PAW DFT in our DFT code. rev-vdW-DF2 made the structures and vibrations, from starts that learned potentials proposed, and r²SCAN+rVV10, optB88-vdW and RPBE are single points on those structures. optB88-vdW is close kin to rev-vdW-DF2, so their agreement shows little, and RPBE has no dispersion, so it binds large fragments too weakly. A star marks what is adsorbed. Each fragment is alone in its cell on a clean face, where a film that grows is crowded and rough. Energies are electronic, with no zero-point energy unless they say so. The slab is Ru96, with its lowest 48 atoms held, in a cell of 1.59 nm² by 22.5 Å, with a dipole correction. Its k-mesh is 2×2 shifted for structures and 2×2 shifted for energies, which are extrapolated from a Gaussian smearing of 0.2 eV. Each energy had a search for lower electronic states. rev-vdW-DF2's also tested for a magnet, and the other methods have spin only where it found one. Wavenumbers are with the slab held still, so by the reduced mass the stretch of a bond to one of its atoms is too low, by up to about half where that atom is much the lighter. Reactants and products are each at their lowest found, and apart, from runs that aren't among those timed here. Atoms count as bonded within 1.22 times the sum of their covalent radii plus 0.1 Å, and hollows of different stacking aren't told apart.", "search": "The learned potential PET-MAD began 18 scans and 40 guesses with the bonds half made, and refined the lowest, which it also tried at 24 other places. Another learned potential climbed from 32 copies of the lowest tops. DFT tried 4 of the lowest paths, and a lower one may exist. Moves between sites and conformers are taken to be faster than the step. One calculator jumped between all these structures, which is the likely cause of any warning on its trajectory's energy.", "known_errors": ["Against 15 barriers of small molecules on Ru, Rh, Ir and NiAl, derived from measurements (three are those of functionals that match molecular beams, one of them RPBE), the mean absolute error was 0.41 eV (46% of the mean size) in rev-vdW-DF2, 0.50 (55%) in r²SCAN+rVV10, 0.35 (39%) in optB88-vdW and 0.16 (18%) in RPBE. On average rev-vdW-DF2 put the 7 from the gas 0.56 eV (77%) too low, the 5 splittings on the surface 0.29 eV (31%) too low and the 3 recombinations 0.28 eV (22%) too high. In rev-vdW-DF2, 29 differences between them of over 0.2 eV (0.87 on average) were 58% off, and 86% had the right sign. So rev-vdW-DF2 missed our pass mark (0.2 eV and 25%, with differences under 50% off and 85% right in sign). RPBE met it. Trends between faces are barely tested. No measured case had a halogen, a precursor or a large ligand, or was on Mo or a silicide.", "A random 162 steps were searched again on PET-MAD alone, about three times as hard and from another seed. In rev-vdW-DF2 its top was over 0.1 eV lower (about 14% of a typical barrier) in 24, and that much higher in 11. Only 10 of the lower ones were converged saddles that lead to the products, and those were at most 0.5 eV lower.", "As a test of the program alone, VASP made r²SCAN+rVV10 single points on the same structures for 1099 steps of smaller fragments without spin. Its barriers differed from our DFT code's by a mean 0.004 eV (0.6% of their mean size), and by at most 0.03."], "outcome": "The top is a saddle that was converged on DFT's forces, with a negative curvature along its mode. DFT relaxations from its two sides gave the structures before and after it. Those could stop at 0.05 eV/Å, so either may be a shelf and no true minimum.", "top_above_the_reactants_eV": {"rev-vdW-DF2": 0.93, "r²SCAN+rVV10": 0.97, "optB88-vdW": 0.94, "RPBE": 0.96, "range": "0.04 eV, 4% of their mean size (0.04 eV without RPBE)"}, "reaction_energy_eV": {"rev-vdW-DF2": 0.07, "r²SCAN+rVV10": 0.02, "optB88-vdW": 0.16, "RPBE": 0.25, "range": "0.23 eV, 184% of their mean size (0.14 eV without RPBE)", "signs": "too near zero to tell"}, "rates": {"about": "By transition-state theory, at kT/h over the highest in free energy of the top and the two sides, with no tunnelling, diffusion or count of equivalent paths. Where two fragments meet, a constant is per site, and is to be multiplied by both coverages. The adsorbate's atoms vibrate harmonically on a rigid slab, with imaginary modes and those under 50 cm⁻¹ raised to that, which understates the entropy of what is loosely bound.", "°C": [200, 300, 400], "forward": {"rev-vdW-DF2_zero_point_change_to_the_top_eV": -0.16, "rev-vdW-DF2_prefactor_over_the_top_at_300_°C_per_s": "1.7e+13", "log10_rate_constant_per_s": {"rev-vdW-DF2": [5.0, 6.5, 7.6], "r²SCAN+rVV10": [4.5, 6.1, 7.3], "optB88-vdW": [4.9, 6.4, 7.5], "RPBE": [4.6, 6.2, 7.3], "range": [0.5, 0.4, 0.3], "range_without_RPBE": [0.5, 0.4, 0.3]}}, "backward": {"rev-vdW-DF2_zero_point_change_to_the_top_eV": -0.01, "rev-vdW-DF2_prefactor_over_the_top_at_300_°C_per_s": "1.6e+13", "log10_rate_constant_per_s": {"rev-vdW-DF2": [4.0, 5.7, 6.9], "r²SCAN+rVV10": [3.1, 5.0, 6.2], "optB88-vdW": [4.9, 6.4, 7.5], "RPBE": [5.6, 7.0, 8.0], "range": [2.5, 2.0, 1.8], "range_without_RPBE": [1.8, 1.4, 1.3]}}}, "in_rev-vdW-DF2": {"apart": {"CH2C(O)CHCHC(CC)CC*": "C to 4 Ru; C to 2 Ru (×2); C to 1 Ru (×4); C to 3 Ru; O to 2 Ru", "CH2C(O)CHCC(CC)CC*": "C to 3 Ru (×2); C to 2 Ru (×3); C to 1 Ru (×4); O to 2 Ru", "H*": "H to 3 Ru"}, "along_the_path": {"before": {"eV_against_the_top_on_the_structures_mesh": -0.57, "parting_C6–H7_Å": 1.12, "bonded": "C to 4 Ru; C to 2 Ru (×3); C to 1 Ru (×4); C to 3 Ru; O to 1 Ru"}, "top": {"eV_against_the_top_on_the_structures_mesh": 0.0, "parting_C6–H7_Å": 1.61, "bonded": "C to 4 Ru; C to 2 Ru (×3); C to 1 Ru (×4); C to 3 Ru; H to 1 Ru; O to 1 Ru"}, "after": {"eV_against_the_top_on_the_structures_mesh": -0.64, "parting_C6–H7_Å": 2.78, "bonded": "C to 4 Ru; C to 2 Ru (×3); C to 1 Ru (×4); C to 3 Ru; H to 3 Ru; O to 2 Ru"}}, "at_the_top": {"bonds_to_the_slab_Å": {"C1–Ru(s)": [2.08, 2.1, 2.33, 2.35], "C2–Ru(s)": [2.02, 2.19], "C3–Ru(s)": [2.22], "C4–Ru(s)": [2.15, 2.21], "C5–Ru(s)": [1.89, 2.2, 2.36], "C6–Ru(s)": [2.11, 2.15], "H7–Ru(s)": [1.68], "C8–Ru(s)": [2.26], "C10–Ru(s)": [2.31], "C11–Ru(s)": [2.23], "O14–Ru(s)": [1.99]}, "own_bonds_Å": {"C1–C2": 1.39, "C2–C3": 1.45, "C3–C4": 1.46, "C4–C5": 1.35, "C3–C6": 1.48, "C6–C8": 1.43, "C8–C10": 1.47, "C10–C11": 1.44, "C10–O14": 1.34}, "bader_charge_e": -2.17, "bader_charges_e": {"C1": -0.43, "C2": -0.3, "C3": 0.02, "C4": -0.29, "C5": -0.38, "C6": -0.21, "C8": -0.1, "C10": 0.56, "C11": -0.15, "O14": -1.01}, "work_function_eV": {"clean": 5.2, "with_it": 5.02}, "d_band_centre_of_the_bonded_atoms_when_clean_eV": -1.38, "largest_move_of_a_slab_atom_Å": 0.21, "wavenumbers_cm-1": "889i 121 148 213 265 303 307 332 346 357 381 401 412 423 458 479 496 506 549 586 606 612 683 717 804 822 894 900 959 1035 1128 1168 1239 1270 1337 1374 1407 1461 1746 2990 2999 3083", "structure_Å": "C1 0.00 0.00 0.99; C2 0.74 1.08 1.46; C3 2.12 1.45 1.73; C4 3.12 0.38 1.67; C5 3.07 -0.94 1.41; C6 2.56 2.85 1.55; H7 1.27 3.80 1.79; C8 3.90 3.19 1.90; H9 4.49 2.46 2.47; C10 4.41 4.57 1.89; C11 5.82 4.82 1.99; H12 6.44 4.01 2.41; H13 6.11 5.82 2.31; O14 3.54 5.58 1.95; Ru(s) 1.97 0.37 -0.21; Ru(s) 0.16 -1.70 -0.20; Ru(s) -0.25 2.14 0.05; Ru(s) -1.89 -0.05 0.07; Ru(s) 4.57 0.03 0.12; Ru(s) 2.81 -2.26 0.09; Ru(s) 3.69 2.52 -0.25; Ru(s) 1.57 4.11 0.17; Ru(s) 5.43 4.58 -0.19; Ru(s) 3.39 6.31 0.11"}}, "notes": ["Whatever has over nine atoms other than H is in a wider cell than the rest. Each energy is taken against its own cell's clean slab."], "run_times": ["a search for a fragment's poses with the learned potential PET-MAD (110 atoms): 1,716 s on 16 vCPUs (Intel Xeon).", "a search for a step's saddles with the learned potential PET-MAD (110 atoms): 580 s on 16 vCPUs (Intel Xeon).", "rev-vdW-DF2 search for a saddle and its ends in our DFT code, with the learned potential PET-MAD choosing the steps, 2 runs (110 atoms): 917 to 2,426 s each on 16 vCPUs (AMD EPYC, Intel Xeon).", "rev-vdW-DF2 relaxation of a slab in our DFT code (96 atoms): 107 s on 16 vCPUs (Intel Xeon).", "rev-vdW-DF2 single point on a slab in our DFT code, with a search for lower electronic states, 3 runs (96 to 110 atoms): 80 to 1,458 s each on 16 vCPUs (Intel Xeon).", "r²SCAN+rVV10 single point on a slab in our DFT code, with a search for lower electronic states, 2 runs (96 to 110 atoms): 289 to 357 s each on 16 vCPUs (AMD EPYC, Intel Xeon).", "optB88-vdW single point on a slab in our DFT code, with a search for lower electronic states, 2 runs (96 to 110 atoms): 49 to 201 s each on 16 vCPUs (AMD EPYC, Intel Xeon).", "RPBE single point on a slab in our DFT code, with a search for lower electronic states, 2 runs (96 to 110 atoms): 49 to 62 s each on 16 vCPUs (AMD EPYC, Intel Xeon).", "searches for saddles and their ends with a learned potential, and not DFT (110 atoms): 20 s on one shared H100.", "rev-vdW-DF2 force constants of an adsorbate by finite differences in our DFT code, 3 runs (110 atoms): 754 to 2,454 s each on 16 vCPUs (AMD EPYC, Intel Xeon)."]}